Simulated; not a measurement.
{"formula": "Cu3VSe4", "space_group": "P-43m", "property": "core-level shift in X-ray photoemission", "of": {"line": "V 2p", "reference": "vanadium, in space group 229"}, "method": {"name": "r²SCAN without spin–orbit coupling, with a core electron taken out of one atom in a supercell of 32 atoms, and the valence electrons relaxed (ΔSCF). Our own script subtracts the reference crystal's result", "program": "VASP 6.6.1, with our DFT code and pydefect 0.10.1 for a charged supercell's images", "known_error": "In our tests on 31 lines of mostly covalent crystals with a gap and no oxygen or halogen, it missed the measured shifts by 0.3 eV on average, usually too high, and by about 0.9 in diamond, AlN and ZnS, while in ionic oxides most shifts were about 1 eV too high."}, "notes": ["The hole leaves the supercell charged. The screening part includes a correction of +0.30 eV for its periodic images, with the electrons' permittivity of 7.7 that our DFT code gives in r²SCAN.", "Counted from the valence band's top, as the known error's measurements of such crystals are too, a shift tells as much of that top as of the atom's charge. Counted from the Fermi level, as most spectra are, the line would lie higher by up to that top's real distance from the conduction band. The top is r²SCAN's, whose error differs between kinds of state, so a small shift between two crystals with unlike tops may be the functional's.", "A positive shift is a higher binding energy than the reference's. The initial-state part is from the level's depth in the ground state, and the screening part is positive where the hole is screened less well than in the reference. Satellites, vibrations and surfaces are left out.", "The level's depth is from the crystal's own cell, and the screening part from two runs of the supercell with the same settings, with the hole and without. There the hole's atom is a species of its own, and the others may have softer PAW files.", "The reference was calculated at its measured structure.", "The remaining notes are on the crystal's structure and ground state.", "r²SCAN puts Cu's and Ag's filled d levels too high, so such a compound's gap is typically 0.6 to 1.1 eV too narrow, and can close."], "structure": {"cell": {"a": 5.582}, "sites": [["Cu", "3c", 0, 0.5, 0.5], ["V", "1b", 0.5, 0.5, 0.5], ["Se", "4e", 0.2573, 0.2573, 0.2573]], "relaxed_in": "r²SCAN", "starting_structure": "a calculated one from the Materials Project"}, "values": {"binding_energy_from_the_valence_band_top_eV": 513.71, "binding_energy_shift_eV": 1.61, "initial_state_part_eV": 1.12, "screening_part_eV": 0.5, "counted_from": "the valence band's top", "reference_counted_from": "the Fermi level"}, "ground_state": {"method": "r²SCAN", "program": "our DFT code", "energy_above_hull_meV_per_atom": 0, "magnetic_order": "none"}, "run_times": {"this_property": ["Our DFT code, r²SCAN DFPT permittivity and Born charges with their ground state (8 atoms, 256 k-points, further k-points of its own for the field's response): 13 s on 16 vCPUs (AMD EPYC).", "pydefect, image-charge correction: 2 s on 4 vCPUs (AMD EPYC).", "Its runs, timed or not, include those on its reference."]}}